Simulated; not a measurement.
{"title": "Selective deposition: a molecule's loss from a full layer of PhNMe₂ [N,N-dimethylaniline] on bare TiN(100), by H₂ [hydrogen]", "notation": "A star marks what is bound to the surface. Where an atom or a bond is called the face's, it may be the layer's.", "scope": "Only a few sorts of loss were searched, and “the by-product” is whatever leaves the layer. The co-reactant has to react within the layer. Any that splits elsewhere on the metal and diffuses in is left out. No other isomer of what leaves was searched.", "series": [{"series": "Selective deposition: a molecule's loss from a layer of PhNMe₂ [N,N-dimethylaniline] on each surface, by H₂ [hydrogen]", "what_changes": "the surface"}, {"series": "Selective deposition: a molecule's loss from a layer of each inhibitor on bare TiN(100), by H₂ [hydrogen]", "what_changes": "the inhibitor"}, {"series": "Selective deposition: a molecule's loss from a layer of PhNMe₂ [N,N-dimethylaniline] on bare TiN(100), by each co-reactant", "what_changes": "the co-reactant"}], "method": {"slab": "The slab was cut from the bulk crystal, with 4 atomic layers. The lowest 2 are held at the bulk's places. Its pattern was then repeated in a wider cell. It carries a layer of C₈H₁₀N from PhNMe₂, held by C–Ti and N–Ti bonds (PhNMe₂ → C₈H₁₀N* + ½ H₂), with 4 in the cell, or 2.2 per nm². Learned potentials proposed that packing, and it's full by our own criterion. For each sort of loss up to three molecules were tried, from the half that the potential finds better held (or the nearest pairs, for a disulfide), and the easiest is given. A weaker one may go sooner, and the last ones later. For this record DFT relaxed all but the 80 held atoms of the slab's 236 (Ti₈₀C₃₂H₄₀N₈₄), in a periodic cell of 13.36 by 13.36 Å at 90° (1.78 nm²) that is 27.5 Å high.", "dft": "Plane-wave PAW DFT, with a cutoff of 510 eV (around which the plane waves fade out), a 2×2 mesh of k-points shifted from Γ by 0.5 and 0.5 of a step, Gaussian smearing of 0.2 eV and a dipole correction. Each gas is one molecule in a box, at the same cutoff. Structures were converged on r²SCAN+rVV10's own forces, to 0.03 eV/Å unless a doubt says otherwise, by our optimiser, in which a learned potential only chooses the next point. Each energy is then a single point with a search for lower electronic states, magnetic ones included. The values in optB88-vdW, rev-vdW-DF2 and RPBE are such single points on r²SCAN+rVV10's structures, and not those methods' own minima or saddles. RPBE has no dispersion term, so can put a state that dispersion binds, as it does a large adsorbed molecule, far too high.", "search_for_poses": "The bound state is the lowest unreacted one that the searches for reactions met, so only places near the reacting sites were tried.", "search_for_reactions": "The sorts of reaction were chosen by rule, from the molecule's groups and the face's sites. Each was searched with the potential PET-MAD (PET-MAD-S 1.6, learned from r²SCAN without spin), with D3(BJ) added, from many docked starts at a few sites of each kind, by climbing from half-made bonds and by driving them. DFT followed the likeliest paths of the likeliest sorts, going by their tops and by how firmly their products are held. A product is its own path's, and a lower one may lie at another site. A saddle has a negative curvature in DFT, and was followed down on both sides. No barrier was searched for between the gas, the bound state and a path's own start. A lower path, or another reaction altogether, may exist.", "warnings": "The optimiser's points go through the program's interface for dynamics, which can warn of a trajectory's energy whenever the search jumps to an unrelated structure. A real change of electronic state at a given structure shows against its single point, and is then listed as a doubt.", "states": "All of these are r²SCAN+rVV10's, unless a key names another method. An atom's number is its place in the cell, and a bonded neighbour is any atom within about 1.3 times the sum of the covalent radii, which at a saddle can be a mere contact. Energies count from the surface before the step, with any arriving gas far away. An imaginary wavenumber is from DFT's curvature along a direction that the optimiser's model gave, so its size is a lower limit. Where a molecule has no bound empty level, its LUMO is a state of its box. The dipole is the whole cell's, and is positive where its positive end is on top. Lists of vibrations hold the other atoms still, and so can give a smaller imaginary one. Positions are those of the molecule and the atoms that hold it, with the vacuum along +z."}, "known_errors": ["This method's transition states missed our check against measurements: r²SCAN+rVV10 put 18 of 19, mostly of small molecules on silicon and metals, lower against the gas than experiments do, and was off by 0.38 eV on average (76% of their mean size, or 3.7 decades in a rate at 250 °C), and rev-vdW-DF2 by 0.30 eV (59%). A second check judged r²SCAN+rVV10's mean errors by pass marks that we fixed beforehand. Its measurements are mostly of small molecules, and its desorptions mostly of weakly bound ones, near 200 K. The 55 free-energy barriers to desorption from metals were 22% off, mostly too high, which passes, but is no better than guessing one value for all (rev-vdW-DF2 was 30% off, mostly too low, and misses). Without Au and Ag r²SCAN+rVV10's error is 32%, which would miss. The 31 on bare oxides and graphite were 18% off, which passes (rev-vdW-DF2 was 29% off, and misses). The 20 prefactors of desorption were 1.5 decades off, mostly too high, which only just passes, but is no better than guessing one value for all. The 16 free-energy barriers to a first reaction on metals were 26% off, mostly too low, which misses (rev-vdW-DF2 was 26% off, mostly too low, and misses). The 14 free-energy barriers to a layer's decomposition on metals were 51% off, mostly too high, which misses, and is no better than guessing one value for all (rev-vdW-DF2 was 50% off, and misses). The worst was four times too high, in a perfect layer that left its fragments no free site, and 3 more layers gave no value. The 10 chances that a precursor reacts at a collision were 4.2 decades off, too high in 8, which misses, and is no better than guessing one value for all (rev-vdW-DF2 was 4.0 decades off, too high in 8, and misses). About half of those references are our estimates from the dose that saturates a face, whereas the calculation is for its best site. The 12 chances that H₂ or CH₄ reacts at a collision with a metal were 1.6 decades off, too high in 12, which passes (rev-vdW-DF2 was 1.0 decades off, too high in 10, and passes). The 43 full layers' densities were 27% off, which misses. On metals the outcome was right for 42 of 43 molecules that react on heating, and 18 of 27 that leave whole, which misses. Another 5 of its slowest cases hadn't ended. No rate was checked for a precursor of Mo, Ru or Hf, on a native oxide, or for any precursor on a layer.", "Outside the rates, energies are electronic ones, extrapolated to no smearing, with no zero-point, thermal or entropy terms and no spin–orbit coupling. They hold for this slab and coverage, and the slab's size wasn't varied for this case.", "The layer is one small, perfect patch, and its neighbours' rearranging adds noise to every energy. A molecule beside a gap, a step or an earlier loss may go much sooner. One that has made further bonds to the face or to its neighbours, which this layer leaves out, may go much later.", "These are calculated steps on ideal slabs, and no forecast of whether or where a film grows, even where the methods agree. A rule that we built on such steps called 22 of 50 published cases of selective deposition rightly (44%), where always saying “no selectivity” gets 25."], "binding": {"value": {"quantity": "adsorption energy, which is negative where it binds. With its sign turned it's the barrier to desorption, if none lies in the way of adsorption", "eV": {"r²SCAN+rVV10": -0.08, "optB88-vdW": -0.1, "rev-vdW-DF2": -0.08, "RPBE": 0.06}, "agreement": "The slab's 3 methods with dispersion agree on the sign, and span 0.02 eV, about a value near zero. RPBE, without dispersion, has the opposite sign to r²SCAN+rVV10."}, "held_by": "no bond or hydrogen bond, going by distances", "shortest_distances_Å": {"its H to the face's C": 2.93}, "states": {"the surface alone": {"bonded_neighbours_Å": {"C205": "H215 1.09, C206 1.38, C204 1.39", "C206": "H216 1.08, C205 1.38, C207 1.39"}, "bader_charges_e": {"C205": -0.04, "C206": -0.02}, "work_function_eV": 2.99, "dipole_e_Å": -0.47}, "the free molecule": {"bonded_neighbours_Å": {"H237": "H238 0.74", "H238": "H237 0.74"}, "bader_charges_e": {"H237": 0.0, "H238": 0.0}, "homo_lumo_gap_eV": {"r²SCAN+rVV10": 10.91}}, "the bound molecule": {"bonded_neighbours_Å": {"C205": "H215 1.09, C206 1.38, C204 1.39", "C206": "H216 1.08, C205 1.38, C207 1.39", "H237": "H238 0.74", "H238": "H237 0.74"}, "bader_charges_e": {"C205": -0.04, "C206": -0.02, "H237": -0.03, "H238": 0.02, "sum over the atoms from the gas": -0.01}, "work_function_eV": 3.0, "dipole_e_Å": -0.48}}, "vibrations": {"method": "r²SCAN+rVV10, harmonic, with imaginary wavenumbers written as negative", "moving_atoms": "H2", "zero_point_energy_less_the_reactants_eV": 0.05, "wavenumbers_per_cm": [4378, 215, 206, 152, 128, 113]}, "positions_Å": "C204 5.59 13.69 15.34; C205 5.08 13.35 16.59; C206 5.47 12.16 17.17; C207 6.41 11.36 16.52; H215 4.36 14.00 17.09; H216 5.07 11.84 18.13; H237 8.45 14.00 17.82; H238 7.87 13.83 17.39"}, "reactions": [{"sort": "the group's replacement by the co-reactant", "equation": "C₈H₁₀N* + H₂ → PhNMe₂ + H*", "reacting_bonds": {"where_the_path's_search_began": "at a Ti atom bonded to five N, for the second molecule that was tried", "bonds_to_form": ["H238–C222"], "bonds_to_break": ["H237–H238"], "pairs_that_the_search_drew_together": ["H237–Ti132"], "bonds_free_to_break_or_stay": ["N219–Ti124", "C222–Ti121"]}, "outcome": "One saddle was found on the path.", "values": [{"quantity": "barrier, from the bound molecule to the highest saddle", "eV": {"r²SCAN+rVV10": 0.68, "optB88-vdW": 0.78, "rev-vdW-DF2": 0.71, "RPBE": 0.93}, "agreement": "The slab's 3 methods with dispersion span 0.10 eV, or 15% of r²SCAN+rVV10's value."}, {"quantity": "energy of the highest saddle, from the reactants apart", "eV": {"r²SCAN+rVV10": 0.6, "optB88-vdW": 0.68, "rev-vdW-DF2": 0.63, "RPBE": 0.99}, "agreement": "The slab's 3 methods with dispersion agree on the sign, and span 0.08 eV, or 13% of r²SCAN+rVV10's value. RPBE, without dispersion, has the same sign as r²SCAN+rVV10."}, {"quantity": "reaction energy with all the products on the surface, from the reactants apart", "eV": {"r²SCAN+rVV10": -0.28, "optB88-vdW": -0.22, "rev-vdW-DF2": -0.21, "RPBE": 0.0}, "agreement": "The slab's 3 methods with dispersion agree on the sign, and span 0.07 eV, or 25% of r²SCAN+rVV10's value."}, {"quantity": "reaction energy with the by-product in the gas, from the reactants apart", "eV": {"r²SCAN+rVV10": 1.27, "optB88-vdW": 1.41, "rev-vdW-DF2": 1.13, "RPBE": -0.67}, "agreement": "The slab's 3 methods with dispersion agree on the sign, and span 0.28 eV, or 22% of r²SCAN+rVV10's value. RPBE, without dispersion, has the opposite sign to r²SCAN+rVV10."}, {"quantity": "desorption energy of the by-product, which includes the surface's relaxation afterwards, with no barrier searched for", "eV": {"r²SCAN+rVV10": 1.56, "optB88-vdW": 1.63, "rev-vdW-DF2": 1.34, "RPBE": -0.67}, "agreement": "The slab's 3 methods with dispersion agree on the sign, and span 0.29 eV, or 19% of r²SCAN+rVV10's value. RPBE, without dispersion, has the opposite sign to r²SCAN+rVV10."}], "states": [{"state": "the path's start", "is": "a minimum", "energy_eV": 0.07, "lengths_Å": {"H238–C222": 2.52, "H237–H238": 0.76, "H237–Ti132": 2.14, "N219–Ti124": 2.42, "C222–Ti121": 2.22}}, {"state": "the saddle", "is": "a saddle", "energy_eV": 0.6, "lengths_Å": {"H238–C222": 1.51, "H237–H238": 0.93, "H237–Ti132": 1.95, "N219–Ti124": 2.42, "C222–Ti121": 2.4}, "angles_deg": {"H237–H238–C222": 164, "Ti121–C222–H238": 78}, "imaginary_wavenumber_per_cm": 753, "bonded_neighbours_Å": {"Ti121": "N156 2.12, N150 2.12, N157 2.13, N101 2.13, N151 2.14, C222 2.40", "Ti124": "N104 2.09, N156 2.11, N157 2.11, N160 2.12, N159 2.13, N219 2.42", "Ti132": "H237 1.95, N112 2.07, N149 2.10, N155 2.12, N156 2.12, N150 2.13", "N219": "C221 1.47, C218 1.47, C220 1.49, Ti124 2.42", "C222": "C223 1.40, C221 1.41, Ti121 2.40", "H237": "H238 0.93, Ti132 1.95", "H238": "H237 0.93"}, "bader_charges_e": {"Ti121": 1.9, "Ti124": 1.9, "Ti132": 1.87, "N219": -1.07, "C222": -0.32, "H237": -0.37, "H238": 0.23}, "work_function_eV": 2.88, "dipole_e_Å": -0.36}, {"state": "the path's end", "is": "a minimum", "energy_eV": -0.28, "lengths_Å": {"H238–C222": 1.09, "H237–H238": 2.02, "H237–Ti132": 1.78, "N219–Ti124": 2.49, "C222–Ti121": 3.42}, "bonded_neighbours_Å": {"Ti121": "N101 2.00, N157 2.11, N156 2.11, N151 2.11, N150 2.12", "Ti124": "N104 2.08, N156 2.11, N159 2.12, N160 2.12, N157 2.13, N219 2.49", "Ti132": "H237 1.78, N149 2.11, N156 2.12, N150 2.12, N155 2.13, N112 2.19", "N219": "C221 1.44, C218 1.48, C220 1.48, Ti124 2.49", "C222": "H238 1.09, C223 1.39, C221 1.40", "H237": "Ti132 1.78", "H238": "C222 1.09"}, "bader_charges_e": {"Ti121": 1.85, "Ti124": 1.89, "Ti132": 1.91, "N219": -1.09, "C222": -0.07, "H237": -0.54, "H238": 0.08}, "work_function_eV": 2.91, "dipole_e_Å": -0.39}, {"state": "the surface after the step", "is": "a minimum", "lengths_Å": {"H237–Ti132": 1.76}, "bonded_neighbours_Å": {"Ti121": "N101 1.99, N151 2.11, N156 2.11, N150 2.11, N157 2.12", "Ti124": "N104 1.99, N156 2.11, N160 2.11, N159 2.12, N157 2.12", "Ti132": "H237 1.76, N156 2.12, N150 2.12, N149 2.12, N155 2.13, N112 2.21", "H237": "Ti132 1.76"}, "bader_charges_e": {"Ti121": 1.85, "Ti124": 1.85, "Ti132": 1.92, "H237": -0.53}, "work_function_eV": 3.12, "dipole_e_Å": -0.6}, {"state": "the leaving gas", "is": "a molecule of C₈H₁₁N", "lengths_Å": {"H238–C222": 1.08}, "bonded_neighbours_Å": {"N219": "C221 1.38, C220 1.45, C218 1.45", "C222": "H238 1.08, C223 1.39, C221 1.41", "H238": "C222 1.08"}, "bader_charges_e": {"N219": -1.19, "C222": -0.03, "H238": 0.01}, "homo_lumo_gap_eV": {"r²SCAN+rVV10": 4.02}}], "vibrations_at_its_top": {"method": "r²SCAN+rVV10, harmonic, with imaginary wavenumbers written as negative", "moving_atoms": "C8H12N", "zero_point_energy_less_the_reactants_eV": 0.1, "wavenumbers_per_cm": [3192, 3169, 3152, 3118, 3110, 3083, 3076, 3065, 2995, 2982, 1831, 1592, 1588, 1509, 1493, 1471, 1460, 1451, 1449, 1434, 1401, 1359, 1335, 1291, 1254, 1220, 1187, 1175, 1161, 1129, 1108, 1096, 1060, 1018, 1009, 1001, 970, 932, 919, 871, 789, 755, 732, 634, 585, 575, 559, 502, 443, 408, 394, 365, 317, 292, 237, 217, 184, 150, 131, 96, 64, 48, -746]}, "positions_Å": {"the saddle": "N101 0.00 0.01 10.26; N104 1.34 -2.67 10.25; N112 -2.68 -1.33 10.24; Ti121 -0.01 -0.02 12.39; Ti124 1.33 -2.66 12.34; Ti132 -2.68 -1.34 12.31; N149 -4.67 -0.67 12.37; N150 -2.01 0.69 12.36; N151 0.67 2.01 12.39; N155 -3.33 -3.35 12.38; N156 -0.67 -2.03 12.28; N157 2.02 -0.67 12.38; N159 0.67 -4.69 12.37; N160 3.35 -3.34 12.38; C218 2.19 -3.32 15.32; N219 1.04 -2.60 14.74; C220 -0.16 -3.39 15.10; C221 0.84 -1.27 15.31; C222 -0.15 -0.43 14.75; C223 -0.52 0.68 15.53; C224 0.08 1.00 16.74; C225 1.15 0.24 17.18; C226 1.53 -0.90 16.46; H227 3.12 -2.78 15.12; H228 2.26 -4.30 14.84; H229 2.07 -3.49 16.39; H230 -0.30 -3.40 16.19; H231 -0.03 -4.42 14.75; H232 -1.05 -2.95 14.65; H233 -1.35 1.29 15.17; H234 -0.27 1.85 17.32; H235 1.67 0.49 18.09; H236 2.35 -1.49 16.85; H237 -2.36 -1.25 14.23; H238 -1.48 -0.95 14.27", "the surface after the step": "N101 0.00 0.01 10.24; N104 1.33 -2.67 10.24; N112 -2.68 -1.33 10.24; Ti121 0.00 0.00 12.23; Ti124 1.34 -2.68 12.23; Ti132 -2.66 -1.33 12.45; N149 -4.67 -0.67 12.36; N150 -2.00 0.68 12.36; N151 0.67 2.00 12.38; N155 -3.33 -3.35 12.37; N156 -0.65 -2.01 12.35; N157 2.00 -0.67 12.39; N159 0.67 -4.67 12.39; N160 3.34 -3.34 12.39; H237 -2.60 -1.27 14.21"}}], "rates": {"about": "Rates are by transition-state theory, from each named method's energies on r²SCAN+rVV10's structures, with a value for each temperature. The spread is the range of the methods' logarithms. rev-vdW-DF2 and optB88-vdW are close kin, so their agreement shows little. Gases are ideal, with their translation, rigid rotation, symmetry number and spin. Calculated vibrations are r²SCAN+rVV10's harmonic ones, of the whole molecule and of the surface's light atoms that it engages. A small imaginary one counts as real, and any under 50 cm⁻¹ is raised to that. Every site is taken to cover 0.2 nm², to match the calculated one, to ignore its neighbours and to trap each molecule that strikes it while it's empty. Desorption follows from that by detailed balance. “At once” marks a constant over kT/h, about 10¹³ s⁻¹, where this theory fails and no spread is given. A reaction's rate is how fast an unreacted site is converted for good, if that were its only reaction. A layer's group that leaves as a molecule counts as lost only once it's in the gas. The rate includes the wait for a molecule, so it can't exceed the collisions, and methods that all reach that limit may still differ on the barrier. Tunnelling, other conformers and a weakly bound molecule's free gliding are left out, so the spread isn't the whole error. These are single steps on an ideal face, and not rates of growth.", "celsius": [150, 250, 350, 450], "gas_pressure_Pa": 10, "log10_collisions_with_a_site_per_second": [5.3, 5.2, 5.2, 5.1], "the_whole_molecule": {"vibrations": "calculated", "entropy_of_adsorption_J_per_mol_K_at_250_C_and_1_bar": -70, "desorption": {"log10_prefactor_per_second_at_250_C": 12.7, "arrhenius_activation_energy_eV_at_250_C": {"optB88-vdW": 0.01}, "log10_rate_constant_per_second": {"r²SCAN+rVV10": [12.8, 12.8, 12.7, 12.7], "rev-vdW-DF2": [12.8, 12.8, 12.8, 12.7], "optB88-vdW": [12.5, 12.5, 12.6, 12.5], "spread": [0.3, 0.3, 0.2, 0.2]}}, "log10_share_of_sites_taken_if_it_did_not_react": {"r²SCAN+rVV10": [-7.5, -7.6, -7.6, -7.6], "rev-vdW-DF2": [-7.5, -7.6, -7.6, -7.6], "optB88-vdW": [-7.2, -7.3, -7.4, -7.4], "spread": [0.3, 0.3, 0.2, 0.2]}}, "reactions": [{"equation": "C₈H₁₀N* + H₂ → PhNMe₂ + H*", "vibrations": "calculated", "over_its_transition_state_from_the_bound_molecule": {"log10_prefactor_per_second_at_250_C": 9.9, "arrhenius_activation_energy_eV_at_250_C": {"r²SCAN+rVV10": 0.64, "rev-vdW-DF2": 0.67, "optB88-vdW": 0.74}, "log10_rate_constant_per_second": {"r²SCAN+rVV10": [2.3, 3.8, 4.8, 5.5], "rev-vdW-DF2": [2.0, 3.5, 4.5, 5.2], "optB88-vdW": [1.1, 2.8, 4.0, 4.8], "spread": [1.2, 1.0, 0.8, 0.7]}}, "log10_reverse_rate_constant_per_second": {"r²SCAN+rVV10": [3.5, 5.2, 6.4, 7.3], "rev-vdW-DF2": [4.0, 5.6, 6.8, 7.6], "optB88-vdW": [3.4, 5.1, 6.3, 7.2], "spread": [0.6, 0.5, 0.5, 0.4]}, "desorption_of_its_by_product": {"log10_prefactor_per_second_at_250_C": 19.2, "arrhenius_activation_energy_eV_at_250_C": {"r²SCAN+rVV10": 1.44, "rev-vdW-DF2": 1.23, "optB88-vdW": 1.52}, "log10_rate_constant_per_second": {"r²SCAN+rVV10": [1.9, 5.2, 7.5, 9.0], "rev-vdW-DF2": [4.5, 7.3, 9.2, 10.5], "optB88-vdW": [1.0, 4.5, 6.8, 8.5], "spread": [3.5, 2.8, 2.4, 2.0]}}, "log10_chance_that_a_colliding_molecule_reacts_before_it_leaves": {"r²SCAN+rVV10": [-12.0, -9.3, -8.0, -7.2], "rev-vdW-DF2": [-11.0, -9.3, -8.2, -7.5], "optB88-vdW": [-13.7, -10.4, -8.7, -7.8], "spread": [2.7, 1.1, 0.7, 0.6]}, "log10_rate_per_site_per_second": {"r²SCAN+rVV10": [-6.7, -4.0, -2.8, -2.1], "rev-vdW-DF2": [-5.7, -4.1, -3.1, -2.3], "optB88-vdW": [-8.4, -5.2, -3.5, -2.7], "spread": [2.7, 1.2, 0.7, 0.6]}}]}, "run_times": ["r²SCAN+rVV10 relaxation, with the learned potential PET-MAD choosing the steps, 5 runs (218 to 238 atoms): 293 to 2,020 s each on 16 vCPUs (AMD EPYC, Intel Xeon).", "r²SCAN+rVV10 single point, with a search for lower electronic states, 8 runs (218 to 238 atoms): 1,166 to 4,415 s each on 16 vCPUs (AMD EPYC, Intel Xeon).", "r²SCAN+rVV10 relaxation of a molecule in the DFT code, with the learned potential PET-MAD choosing the steps, 2 runs (2 to 20 atoms): 15 to 34 s each on 8 vCPUs (AMD EPYC).", "r²SCAN+rVV10 single point of a molecule in the DFT code, with a search for lower electronic states, 2 runs (2 to 20 atoms): 15 to 46 s each on 8 vCPUs (AMD EPYC).", "search for the step's paths with the learned potential PET-MAD and D3(BJ) (238 atoms): 2,861 s on 32 vCPUs (Intel Xeon).", "r²SCAN+rVV10 search for saddles and their ends in the DFT code, with the learned potential PET-MAD choosing the steps (238 atoms): 11,937 s on 16 vCPUs (Intel Xeon).", "anneals by molecular dynamics, and relaxations with a learned potential, and not DFT (218 atoms): 68 s on one shared H100.", "rev-vdW-DF2 single point of a molecule in the DFT code, with a search for lower electronic states, 2 runs (2 to 20 atoms): 9 to 24 s each on 8 vCPUs (AMD EPYC).", "optB88-vdW single point of a molecule in the DFT code, with a search for lower electronic states, 2 runs (2 to 20 atoms): 10 to 58 s each on 8 vCPUs (AMD EPYC, Intel Xeon).", "RPBE single point of a molecule in the DFT code, with a search for lower electronic states, 2 runs (2 to 20 atoms): 5 to 13 s each on 8 vCPUs (AMD EPYC).", "rev-vdW-DF2 single point, with a search for lower electronic states (236 atoms): 693 s on 16 vCPUs (Intel Xeon).", "optB88-vdW single point, with a search for lower electronic states (236 atoms): 1,605 s on 16 vCPUs (Intel Xeon).", "RPBE single point, with a search for lower electronic states (236 atoms): 521 s on 16 vCPUs (Intel Xeon).", "rev-vdW-DF2 single points on 4 structures in the DFT code, with a search for lower electronic states (238 atoms): 4,103 s on 16 vCPUs (Intel Xeon).", "optB88-vdW single points on 4 structures in the DFT code, with a search for lower electronic states (238 atoms): 1,957 s on 16 vCPUs (AMD EPYC).", "RPBE single points on 4 structures in the DFT code, with a search for lower electronic states (238 atoms): 3,332 s on 16 vCPUs (Intel Xeon).", "r²SCAN+rVV10 force constants by finite differences in the DFT code, 8 runs (218 to 238 atoms): 488 to 14,293 s each on 16 vCPUs (Intel Xeon).", "r²SCAN+rVV10 force constants by finite differences in the DFT code, 2 runs (2 to 20 atoms): 29 to 1,295 s each on 8 vCPUs (AMD EPYC, Intel Xeon)."]}